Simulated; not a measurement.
{"material": "Rh₂Ge on c-BN(001)", "family": "contacts to nitride semiconductors", "design": {"semiconductor": "c-BN", "face": "(001)", "contact": "Rh2Ge"}, "name": "Rh₂Ge on c-BN(001)", "semiconductor": "c-BN", "semiconductor_face": "(001)", "contact": "Rh2Ge", "contact_structure": "Co₂Si type", "contact_space_group": "Pnma", "spin": "none, so any magnetic order is left out", "terminating_element": null, "segregated_element": null, "method": "Periodic cells of alternating semiconductor and contact, each with two interfaces and its own orientation of the contact, which takes the strain. The learned potential PET-MAD chose each cell's endings and arrangement. Our DFT code then relaxed all but the semiconductor's middle in r²SCAN (PAW, 480 eV). A barrier joins r²SCAN's Fermi level to the bulk's HSE06 band edges through the electrostatic potential in that middle, with spin–orbit coupling in the valence edge. It and the interface energy are means of the cell's two interfaces. The interface energy is against the bulk semiconductor and the strained contact, whose strain energy is the learned potential's, at the chemical potentials given, which are in the middle of any range that is left free, and against the pure element for any added atoms. That with no reservoir has each cell at the potentials that favour it least, of those that the two crystals allow. A relaxation has settled once its forces are under 0.12 eV/Å and the next step promises under 0.03 eV, or once they are under 0.35 eV/Å and two steps have gained under 0.03 eV.", "check_against_measurements": {"summary": "This method failed its comparison with measurements on such contacts. Against published electron barriers of 13 contacts on GaN and AlN, it was 1.16 eV off (root mean square), though studies of n-type and p-type layers differ by more than that among themselves. Within one study, the difference between two contacts was 1.00 eV off, which is worse than the 0.42 eV of predicting none. AlGaN₂, BN, most compounds and interface energies are unchecked. That comparison came before the search was made to favour stoichiometric faces, and a rerun of most of its cases was still worse than predicting none. The calculated gaps of GaN and AlN are 3.15 and 5.61 eV, against a measured 3.43 (Liu et al., MRS Proceedings) and 6.02 (Physical Review B 82, 075208, 2010). So these values are this method's, and aren't known to be a real contact's.", "properties": {}}, "notes": ["every interface is clean and at 0 K; the search lets the outer 3 to 4 Å of each crystal mix, which for a reactive metal can take up most or all of the contact, as that may be only 11 Å thick", "the search is short and can miss the lowest arrangement, and the barriers have no image lowering or band bending", "the k-mesh is shifted to leave out the zone's centre, so states at a band's very edge aren't sampled; a negative barrier means that the Fermi level lies in the band, and its size is rough", "VASP supplied the band edges' small steps from the k-mesh to the true extrema, and the spin–orbit shift", "in choosing the cells, any more or less N than a stoichiometric face has was priced at whichever end of the semiconductor's range of chemical potentials favours it least"], "electron_barrier_eV": 3.71, "hole_barrier_eV": 2.07, "hse06_band_gap_eV": 5.78, "interface_energy_J_per_m2": 4.28, "interface_energy_with_no_reservoir_J_per_m2": 4.45, "values_are": "means over the cells", "cells_without_a_result": 0, "barrier_standard_error_eV": 0.22, "barrier_standard_error_is": "from the difference between a cell's two interfaces", "chemical_potentials_against_the_elements_eV": {"B": -1.32, "N": -1.32, "Rh": -0.35, "Ge": -0.7}, "cells": [{"contact_face": "(010)", "contact_strains_percent": [1.1, -6.9], "area_angstrom2": 39.2, "formula": "B51Ge14N51Rh28", "electron_barrier_eV": 3.58, "hole_barrier_eV": 2.2, "interface_energy_J_per_m2": 4.53, "rough_electron_barriers_at_the_semiconductors_upper_and_lower_faces_from_the_field_in_its_middle_eV": [3.16, 4.0], "k_mesh": [6, 4, 1], "largest_force_eV_per_angstrom": 0.333, "relaxation_settled": true, "thickest_mixed_layer_angstrom": 0.0, "contact_atoms": 42, "contact_atoms_over_3.6_angstrom_from_the_semiconductors": 29, "structure_from_the_learned_potential": {"lattice_angstrom": [[5.11, 0.0, 0.0], [0.0, 7.665, 0.0], [-0.73, -1.047, 30.662]], "species": ["Rh", "Rh", "Ge", "Rh", "Ge", "Rh", "Ge", "Rh", "Rh", "Rh", "Rh", "Ge", "B", "B", "B", "N", "N", "N", "N", "N", "N", "B", "B", "B", "B", "B", "B", "N", "N", "N", "N", "N", "N", "B", "B", "B", "B", "B", "B", "N", "N", "N", "N", "N", "N", "B", "B", "B", "B", "B", "B", "N", "N", "N", "N", "N", "N", "B", "B", "B", "B", "B", "B", "N", "N", "N", "N", "N", "N", "B", "B", "B", "B", "B", "B", "N", "N", "N", "N", "N", "N", "B", "B", "B", "B", "B", "B", "N", "N", "N", "N", "N", "N", "B", "B", "B", "B", "B", "B", "N", "N", "N", "N", "N", "N", "B", "B", "B", "B", "B", "B", "N", "N", "N", "Rh", "Rh", "Rh", "Ge", "Ge", "Rh", "Rh", "Ge", "Ge", "Rh", "Rh", "Rh", "Rh", "Rh", "Rh", "Rh", "Ge", "Ge", "Rh", "Ge", "Rh", "Rh", "Ge", "Rh", "Rh", "Rh", "Rh", "Rh", "Ge", "Ge"], "cartesian_positions_angstrom": [[2.626, 6.152, -11.043], [0.081, 3.335, -10.616], [5.049, 5.988, -10.796], [0.803, 0.617, -10.688], [2.525, 3.544, -10.503], [3.417, 1.266, -10.454], [2.305, 7.384, -8.984], [1.277, 5.097, -8.802], [3.834, 5.018, -8.797], [2.555, 2.704, -7.999], [4.795, 7.512, -7.935], [5.104, 2.549, -7.827], [2.561, 5.142, -7.121], [-0.001, 5.095, -7.107], [2.781, 7.649, -7.032], [5.106, 1.265, -6.343], [2.565, 1.234, -6.34], [2.546, 3.907, -6.3], [5.095, 6.318, -6.278], [5.109, 3.87, -6.278], [2.562, 6.389, -6.263], [1.27, 1.268, -5.486], [3.854, 1.3, -5.462], [3.831, 3.824, -5.421], [1.274, 3.822, -5.418], [1.263, 6.404, -5.393], [3.851, 6.381, -5.361], [1.277, 2.545, -4.532], [3.83, 2.555, -4.523], [1.273, 0.006, -4.512], [3.842, 0.008, -4.504], [1.274, 5.111, -4.497], [3.831, 5.105, -4.486], [2.558, 0.006, -3.613], [2.553, 2.552, -3.625], [2.552, 5.107, -3.596], [5.113, 0.005, -3.609], [5.113, 2.553, -3.624], [5.112, 5.108, -3.594], [2.555, 1.278, -2.71], [2.555, 3.832, -2.71], [2.555, 6.387, -2.71], [5.11, 1.278, -2.71], [5.11, 3.832, -2.71], [5.11, 6.387, -2.71], [3.832, 6.387, -1.807], [3.832, 1.278, -1.807], [3.832, 3.832, -1.807], [1.278, 6.387, -1.807], [1.278, 1.278, -1.807], [1.278, 3.832, -1.807], [3.832, 7.665, -0.903], [3.832, 2.555, -0.903], [3.832, 5.11, -0.903], [1.278, 7.665, -0.903], [1.278, 2.555, -0.903], [1.278, 5.11, -0.903], [0.0, 5.11, 0.0], [0.0, 0.0, 0.0], [0.0, 2.555, 0.0], [2.555, 5.11, 0.0], [2.555, 0.0, 0.0], [2.555, 2.555, 0.0], [0.0, 6.387, 0.903], [0.0, 1.278, 0.903], [0.0, 3.832, 0.903], [2.555, 6.387, 0.903], [2.555, 1.278, 0.903], [2.555, 3.832, 0.903], [1.278, 3.832, 1.807], [1.278, 6.387, 1.807], [1.278, 1.278, 1.807], [3.832, 3.832, 1.807], [3.832, 6.387, 1.807], [3.832, 1.278, 1.807], [1.278, 5.11, 2.71], [1.278, 7.665, 2.71], [1.278, 2.555, 2.71], [3.832, 5.11, 2.71], [3.832, 7.665, 2.71], [3.832, 2.555, 2.71], [2.555, 2.554, 3.606], [2.556, 5.111, 3.608], [2.553, -0.0, 3.604], [0.001, 2.556, 3.606], [-0.0, 5.107, 3.605], [0.004, -0.001, 3.607], [0.001, 6.38, 4.511], [-0.001, 3.831, 4.514], [2.549, 3.829, 4.512], [0.005, 1.283, 4.512], [2.551, 6.392, 4.512], [2.552, 1.273, 4.511], [3.836, 6.394, 5.392], [3.828, 3.824, 5.401], [3.838, 1.273, 5.395], [1.277, 1.276, 5.411], [1.272, 6.386, 5.412], [1.277, 3.836, 5.418], [3.826, 5.116, 6.272], [3.835, 2.523, 6.312], [1.262, 7.65, 6.313], [3.856, 0.018, 6.304], [1.287, 2.574, 6.328], [1.276, 5.111, 6.358], [2.561, 0.007, 7.19], [5.066, 5.049, 7.196], [2.588, 5.179, 7.205], [2.568, 2.504, 7.213], [0.008, 2.577, 7.213], [0.004, 0.004, 7.225], [4.938, 3.809, 7.989], [2.665, 6.422, 8.016], [2.458, 1.265, 8.016], [4.558, 6.364, 8.916], [3.146, 3.932, 8.964], [0.592, 1.207, 8.977], [3.483, 1.28, 9.569], [1.714, 6.31, 9.666], [0.629, 3.899, 9.765], [2.554, 0.163, 11.433], [4.389, 4.869, 11.588], [1.688, 2.501, 11.527], [0.027, 7.169, 11.63], [4.319, 2.324, 11.658], [2.03, 5.012, 11.75], [3.604, 6.154, 13.766], [2.879, 3.34, 13.774], [1.109, 1.219, 13.668], [0.319, 3.974, 13.696], [1.2, 6.353, 13.687], [3.795, 0.96, 13.666], [0.087, 7.229, 15.73], [4.28, 4.791, 15.767], [1.861, 5.023, 15.785], [2.632, 0.185, 15.804], [1.735, 2.5, 15.825], [4.457, 2.263, 15.801], [3.685, 6.184, 17.764], [2.892, 3.317, 17.882], [1.114, 1.229, 17.982], [0.31, 3.934, 17.833], [1.228, 6.454, 17.757], [3.806, 1.004, 17.943]]}, "structure_relaxed_in_r2scan": {"lattice_angstrom": [[5.11, 0.0, 0.0], [0.0, 7.665, 0.0], [-0.645, -0.922, 30.686]], "species": ["Rh", "Rh", "Ge", "Rh", "Ge", "Rh", "Ge", "Rh", "Rh", "Rh", "Rh", "Ge", "B", "B", "B", "N", "N", "N", "N", "N", "N", "B", "B", "B", "B", "B", "B", "N", "N", "N", "N", "N", "N", "B", "B", "B", "B", "B", "B", "N", "N", "N", "N", "N", "N", "B", "B", "B", "B", "B", "B", "N", "N", "N", "N", "N", "N", "B", "B", "B", "B", "B", "B", "N", "N", "N", "N", "N", "N", "B", "B", "B", "B", "B", "B", "N", "N", "N", "N", "N", "N", "B", "B", "B", "B", "B", "B", "N", "N", "N", "N", "N", "N", "B", "B", "B", "B", "B", "B", "N", "N", "N", "N", "N", "N", "B", "B", "B", "B", "B", "B", "N", "N", "N", "Rh", "Rh", "Rh", "Ge", "Ge", "Rh", "Rh", "Ge", "Ge", "Rh", "Rh", "Rh", "Rh", "Rh", "Rh", "Rh", "Ge", "Ge", "Rh", "Ge", "Rh", "Rh", "Ge", "Rh", "Rh", "Rh", "Rh", "Rh", "Ge", "Ge"], "cartesian_positions_angstrom": [[2.595, 6.026, -11.069], [0.073, 3.259, -10.748], [5.022, 5.874, -10.849], [0.786, 0.496, -10.769], [2.505, 3.456, -10.528], [3.394, 1.211, -10.48], [2.289, 7.299, -9.013], [1.257, 5.024, -8.846], [3.842, 4.917, -8.834], [2.551, 2.691, -7.984], [4.814, 7.513, -7.93], [5.103, 2.576, -7.761], [2.547, 5.12, -7.138], [-0.001, 5.135, -7.111], [2.771, 7.65, -7.048], [5.102, 1.26, -6.342], [2.56, 1.236, -6.354], [2.55, 3.907, -6.298], [5.089, 6.332, -6.281], [5.106, 3.891, -6.278], [2.553, 6.386, -6.283], [1.267, 1.262, -5.486], [3.848, 1.298, -5.464], [3.831, 3.832, -5.414], [1.271, 3.826, -5.414], [1.261, 6.4, -5.396], [3.839, 6.38, -5.368], [1.278, 2.544, -4.536], [3.829, 2.555, -4.532], [1.276, 0.001, -4.518], [3.839, 0.006, -4.512], [1.28, 5.113, -4.492], [3.826, 5.109, -4.487], [2.556, 0.008, -3.618], [2.555, 2.548, -3.633], [2.556, 5.11, -3.596], [5.112, 0.006, -3.613], [5.108, 2.551, -3.635], [5.108, 5.108, -3.6], [2.555, 1.278, -2.71], [2.555, 3.832, -2.71], [2.555, 6.387, -2.71], [5.11, 1.278, -2.71], [5.11, 3.832, -2.71], [5.11, 6.387, -2.71], [3.832, 6.387, -1.807], [3.832, 1.278, -1.807], [3.832, 3.832, -1.807], [1.278, 6.387, -1.807], [1.278, 1.278, -1.807], [1.278, 3.832, -1.807], [3.832, 7.665, -0.903], [3.832, 2.555, -0.903], [3.832, 5.11, -0.903], [1.278, 7.665, -0.903], [1.278, 2.555, -0.903], [1.278, 5.11, -0.903], [0.0, 5.11, 0.0], [0.0, 0.0, 0.0], [0.0, 2.555, 0.0], [2.555, 5.11, 0.0], [2.555, 0.0, 0.0], [2.555, 2.555, 0.0], [0.0, 6.387, 0.903], [0.0, 1.278, 0.903], [0.0, 3.832, 0.903], [2.555, 6.387, 0.903], [2.555, 1.278, 0.903], [2.555, 3.832, 0.903], [1.278, 3.832, 1.807], [1.278, 6.387, 1.807], [1.278, 1.278, 1.807], [3.832, 3.832, 1.807], [3.832, 6.387, 1.807], [3.832, 1.278, 1.807], [1.278, 5.11, 2.71], [1.278, 7.665, 2.71], [1.278, 2.555, 2.71], [3.832, 5.11, 2.71], [3.832, 7.665, 2.71], [3.832, 2.555, 2.71], [2.549, 2.558, 3.61], [2.554, 5.106, 3.611], [2.552, -0.001, 3.61], [0.004, 2.552, 3.608], [-0.0, 5.109, 3.607], [0.001, 0.003, 3.604], [0.004, 6.386, 4.507], [0.007, 3.831, 4.517], [2.556, 3.83, 4.526], [0.006, 1.279, 4.512], [2.554, 6.386, 4.52], [2.554, 1.278, 4.519], [3.841, 6.394, 5.395], [3.839, 3.826, 5.405], [3.841, 1.272, 5.403], [1.272, 1.278, 5.416], [1.268, 6.382, 5.414], [1.278, 3.838, 5.422], [3.829, 5.115, 6.278], [3.843, 2.524, 6.318], [1.249, 7.644, 6.322], [3.855, 0.018, 6.312], [1.286, 2.576, 6.33], [1.278, 5.111, 6.355], [2.553, -0.01, 7.186], [5.07, 5.076, 7.207], [2.59, 5.163, 7.202], [2.566, 2.517, 7.227], [0.013, 2.601, 7.206], [-0.006, -0.023, 7.24], [4.922, 3.825, 8.008], [2.673, 6.404, 8.035], [2.445, 1.245, 8.007], [4.567, 6.468, 8.93], [3.083, 3.915, 8.992], [0.682, 1.257, 9.106], [3.51, 1.382, 9.505], [1.72, 6.316, 9.658], [0.584, 3.92, 9.778], [2.678, 0.167, 11.378], [4.426, 4.906, 11.621], [1.764, 2.501, 11.55], [0.132, 7.198, 11.576], [4.41, 2.285, 11.597], [2.077, 5.02, 11.718], [3.69, 6.187, 13.704], [2.941, 3.313, 13.719], [1.204, 1.181, 13.654], [0.368, 3.971, 13.667], [1.278, 6.345, 13.666], [3.892, 0.987, 13.684], [0.169, 7.206, 15.704], [4.372, 4.807, 15.728], [1.966, 5.026, 15.724], [2.706, 0.191, 15.801], [1.798, 2.502, 15.796], [4.517, 2.266, 15.798], [3.724, 6.161, 17.736], [2.94, 3.314, 17.858], [1.186, 1.201, 17.964], [0.368, 3.952, 17.781], [1.273, 6.407, 17.728], [3.864, 0.987, 17.919]]}}, {"contact_face": "(001)", "contact_strains_percent": [-4.4, -6.9], "area_angstrom2": 39.2, "formula": "B55Ge12N54Rh25", "electron_barrier_eV": 3.85, "hole_barrier_eV": 1.93, "interface_energy_J_per_m2": 4.02, "rough_electron_barriers_at_the_semiconductors_upper_and_lower_faces_from_the_field_in_its_middle_eV": [3.7, 4.0], "k_mesh": [6, 4, 1], "largest_force_eV_per_angstrom": 0.307, "relaxation_settled": true, "thickest_mixed_layer_angstrom": 0.0, "contact_atoms": 37, "contact_atoms_over_3.6_angstrom_from_the_semiconductors": 23, "structure_from_the_learned_potential": {"lattice_angstrom": [[5.11, 0.0, 0.0], [0.0, 7.665, 0.0], [1.194, -1.794, 30.08]], "species": ["Ge", "Ge", "Rh", "Ge", "Rh", "Rh", "Rh", "Rh", "Rh", "Ge", "B", "B", "B", "N", "N", "N", "N", "N", "N", "B", "B", "B", "B", "B", "B", "N", "N", "N", "N", "N", "N", "B", "B", "B", "B", "B", "B", "N", "N", "N", "N", "N", "N", "B", "B", "B", "B", "B", "B", "N", "N", "N", "N", "N", "N", "B", "B", "B", "B", "B", "B", "N", "N", "N", "N", "N", "N", "B", "B", "B", "B", "B", "B", "N", "N", "N", "N", "N", "N", "B", "B", "B", "B", "B", "B", "N", "N", "N", "N", "N", "N", "B", "B", "B", "B", "B", "B", "N", "N", "N", "N", "N", "N", "B", "B", "B", "B", "B", "B", "N", "N", "N", "N", "N", "N", "B", "B", "B", "B", "Rh", "Rh", "Rh", "Rh", "Rh", "Ge", "Ge", "Rh", "Rh", "Ge", "Ge", "Rh", "Rh", "Rh", "Rh", "Ge", "Ge", "Rh", "Rh", "Rh", "Rh", "Ge", "Ge", "Rh", "Rh", "Rh", "Rh"], "cartesian_positions_angstrom": [[1.244, 0.539, -12.683], [1.138, 4.213, -12.211], [3.538, 4.429, -11.83], [3.691, 7.19, -11.777], [1.508, 6.39, -10.97], [2.551, 1.631, -10.715], [5.096, 1.27, -10.636], [1.239, 3.834, -9.741], [4.209, 6.444, -9.592], [3.842, 3.821, -9.498], [1.293, 1.275, -8.979], [3.824, 1.259, -8.949], [1.12, 6.41, -8.919], [1.292, 0.015, -8.113], [1.272, 2.494, -8.115], [1.262, 5.184, -8.104], [3.832, 2.482, -8.085], [3.843, 0.068, -8.07], [3.828, 5.116, -8.067], [2.553, 5.123, -7.253], [5.094, 5.096, -7.227], [0.011, 2.556, -7.217], [2.546, 2.56, -7.226], [2.563, 7.655, -7.198], [-0.005, 0.017, -7.183], [2.548, 3.834, -6.327], [0.001, 3.828, -6.311], [2.552, 6.389, -6.306], [5.107, 6.395, -6.311], [2.552, 1.283, -6.3], [0.005, 1.28, -6.291], [3.828, 3.833, -5.415], [1.28, 3.829, -5.422], [1.276, 6.388, -5.408], [3.83, 6.386, -5.41], [3.831, 1.281, -5.398], [1.279, 1.28, -5.399], [1.279, 5.102, -4.522], [3.83, 2.558, -4.505], [3.828, 5.111, -4.511], [3.828, 7.663, -4.507], [1.279, 2.559, -4.511], [1.278, 7.668, -4.506], [2.554, -0.001, -3.605], [2.551, 2.554, -3.607], [2.549, 5.112, -3.612], [5.109, 0.002, -3.608], [5.114, 2.554, -3.608], [5.115, 5.108, -3.616], [2.555, 1.278, -2.71], [2.555, 3.832, -2.71], [2.555, 6.387, -2.71], [5.11, 1.278, -2.71], [5.11, 3.832, -2.71], [5.11, 6.387, -2.71], [3.832, 6.387, -1.807], [3.832, 1.278, -1.807], [3.832, 3.832, -1.807], [1.278, 6.387, -1.807], [1.278, 1.278, -1.807], [1.278, 3.832, -1.807], [3.832, 7.665, -0.903], [3.832, 2.555, -0.903], [3.832, 5.11, -0.903], [1.278, 7.665, -0.903], [1.278, 2.555, -0.903], [1.278, 5.11, -0.903], [0.0, 5.11, 0.0], [0.0, 0.0, 0.0], [0.0, 2.555, 0.0], [2.555, 5.11, 0.0], [2.555, 0.0, 0.0], [2.555, 2.555, 0.0], [0.0, 6.387, 0.903], [0.0, 1.278, 0.903], [0.0, 3.832, 0.903], [2.555, 6.387, 0.903], [2.555, 1.278, 0.903], [2.555, 3.832, 0.903], [1.278, 3.832, 1.807], [1.278, 6.387, 1.807], [1.278, 1.278, 1.807], [3.832, 3.832, 1.807], [3.832, 6.387, 1.807], [3.832, 1.278, 1.807], [1.278, 5.11, 2.71], [1.278, 7.665, 2.71], [1.278, 2.555, 2.71], [3.832, 5.11, 2.71], [3.832, 7.665, 2.71], [3.832, 2.555, 2.71], [2.553, 2.556, 3.616], [2.554, 5.113, 3.616], [2.554, -0.005, 3.621], [0.003, 2.556, 3.601], [0.002, 5.115, 3.609], [0.002, -0.006, 3.61], [0.001, 1.28, 4.492], [0.0, 3.831, 4.491], [2.552, 3.839, 4.512], [2.554, 1.274, 4.514], [-0.001, 6.386, 4.524], [2.55, 6.384, 4.531], [3.841, 3.847, 5.384], [3.843, 1.26, 5.387], [1.268, 1.256, 5.4], [1.268, 3.85, 5.399], [3.806, 6.386, 5.444], [1.301, 6.386, 5.467], [1.27, 2.554, 6.282], [3.88, 0.019, 6.287], [3.878, 5.087, 6.286], [3.859, 2.555, 6.295], [1.221, 0.012, 6.337], [1.221, 5.094, 6.335], [2.564, 2.553, 7.08], [5.079, 7.665, 7.169], [5.078, 5.109, 7.167], [0.019, 2.553, 7.185], [2.598, 0.436, 7.855], [2.595, 4.675, 7.855], [0.122, 1.234, 8.852], [0.123, 3.871, 8.849], [4.535, 6.384, 8.872], [2.367, 2.554, 9.295], [1.728, 6.392, 9.512], [2.916, 0.587, 10.619], [2.913, 4.526, 10.604], [5.151, 4.545, 11.33], [5.158, 0.57, 11.338], [1.386, 6.38, 12.042], [1.294, 2.564, 11.719], [3.929, 6.368, 12.668], [3.837, 2.584, 12.478], [2.66, 0.668, 13.338], [2.694, 4.441, 13.482], [0.292, 0.776, 13.866], [0.327, 4.346, 13.891], [2.12, 6.433, 14.918], [2.307, 2.49, 14.928], [4.812, 6.437, 15.123], [4.946, 2.538, 15.492], [3.685, 0.607, 16.333], [3.738, 4.552, 16.221], [1.091, 0.681, 16.84], [1.213, 4.337, 16.692]]}, "structure_relaxed_in_r2scan": {"lattice_angstrom": [[5.11, 0.0, 0.0], [0.0, 7.665, 0.0], [1.174, -1.798, 30.153]], "species": ["Ge", "Ge", "Rh", "Ge", "Rh", "Rh", "Rh", "Rh", "Rh", "Ge", "B", "B", "B", "N", "N", "N", "N", "N", "N", "B", "B", "B", "B", "B", "B", "N", "N", "N", "N", "N", "N", "B", "B", "B", "B", "B", "B", "N", "N", "N", "N", "N", "N", "B", "B", "B", "B", "B", "B", "N", "N", "N", "N", "N", "N", "B", "B", "B", "B", "B", "B", "N", "N", "N", "N", "N", "N", "B", "B", "B", "B", "B", "B", "N", "N", "N", "N", "N", "N", "B", "B", "B", "B", "B", "B", "N", "N", "N", "N", "N", "N", "B", "B", "B", "B", "B", "B", "N", "N", "N", "N", "N", "N", "B", "B", "B", "B", "B", "B", "N", "N", "N", "N", "N", "N", "B", "B", "B", "B", "Rh", "Rh", "Rh", "Rh", "Rh", "Ge", "Ge", "Rh", "Rh", "Ge", "Ge", "Rh", "Rh", "Rh", "Rh", "Ge", "Ge", "Rh", "Rh", "Rh", "Rh", "Ge", "Ge", "Rh", "Rh", "Rh", "Rh"], "cartesian_positions_angstrom": [[1.24, 0.55, -12.74], [1.156, 4.243, -12.223], [3.545, 4.417, -11.764], [3.704, 7.123, -11.837], [1.475, 6.427, -10.994], [2.53, 1.614, -10.76], [5.042, 1.272, -10.696], [1.245, 3.82, -9.77], [4.126, 6.474, -9.612], [3.841, 3.828, -9.461], [1.284, 1.288, -9.005], [3.817, 1.235, -8.956], [1.105, 6.402, -8.938], [1.288, 0.014, -8.138], [1.262, 2.485, -8.125], [1.249, 5.183, -8.123], [3.822, 2.476, -8.106], [3.846, 0.069, -8.07], [3.818, 5.116, -8.084], [2.539, 5.129, -7.261], [5.085, 5.104, -7.236], [-0.001, 2.545, -7.229], [2.535, 2.552, -7.233], [2.556, 7.662, -7.215], [0.005, 0.021, -7.193], [2.535, 3.831, -6.342], [-0.003, 3.822, -6.33], [2.544, 6.401, -6.321], [5.103, 6.401, -6.318], [2.548, 1.278, -6.307], [0.004, 1.283, -6.295], [3.82, 3.835, -5.437], [1.269, 3.836, -5.424], [1.27, 6.393, -5.42], [3.822, 6.384, -5.422], [3.828, 1.278, -5.406], [1.276, 1.277, -5.403], [1.276, 5.117, -4.52], [3.827, 2.56, -4.521], [3.826, 5.109, -4.52], [3.828, 7.66, -4.512], [1.278, 2.558, -4.513], [1.278, 7.666, -4.506], [2.553, -0.002, -3.608], [2.554, 2.558, -3.612], [2.55, 5.109, -3.615], [5.108, -0.001, -3.611], [5.105, 2.558, -3.615], [5.107, 5.108, -3.619], [2.555, 1.278, -2.71], [2.555, 3.832, -2.71], [2.555, 6.387, -2.71], [5.11, 1.278, -2.71], [5.11, 3.832, -2.71], [5.11, 6.387, -2.71], [3.832, 6.387, -1.807], [3.832, 1.278, -1.807], [3.832, 3.832, -1.807], [1.278, 6.387, -1.807], [1.278, 1.278, -1.807], [1.278, 3.832, -1.807], [3.832, 7.665, -0.903], [3.832, 2.555, -0.903], [3.832, 5.11, -0.903], [1.278, 7.665, -0.903], [1.278, 2.555, -0.903], [1.278, 5.11, -0.903], [0.0, 5.11, 0.0], [0.0, 0.0, 0.0], [0.0, 2.555, 0.0], [2.555, 5.11, 0.0], [2.555, 0.0, 0.0], [2.555, 2.555, 0.0], [0.0, 6.387, 0.903], [0.0, 1.278, 0.903], [0.0, 3.832, 0.903], [2.555, 6.387, 0.903], [2.555, 1.278, 0.903], [2.555, 3.832, 0.903], [1.278, 3.832, 1.807], [1.278, 6.387, 1.807], [1.278, 1.278, 1.807], [3.832, 3.832, 1.807], [3.832, 6.387, 1.807], [3.832, 1.278, 1.807], [1.278, 5.11, 2.71], [1.278, 7.665, 2.71], [1.278, 2.555, 2.71], [3.832, 5.11, 2.71], [3.832, 7.665, 2.71], [3.832, 2.555, 2.71], [2.551, 2.553, 3.614], [2.554, 5.112, 3.616], [2.553, -0.005, 3.618], [0.003, 2.554, 3.596], [0.002, 5.115, 3.608], [0.002, -0.008, 3.609], [-0.008, 1.277, 4.49], [-0.006, 3.832, 4.49], [2.544, 3.837, 4.518], [2.545, 1.27, 4.52], [-0.004, 6.386, 4.524], [2.548, 6.385, 4.531], [3.839, 3.844, 5.391], [3.838, 1.259, 5.394], [1.254, 1.254, 5.407], [1.254, 3.848, 5.408], [3.805, 6.383, 5.445], [1.297, 6.385, 5.474], [1.248, 2.551, 6.284], [3.882, 0.015, 6.294], [3.881, 5.086, 6.294], [3.851, 2.552, 6.298], [1.214, 0.01, 6.347], [1.216, 5.094, 6.346], [2.546, 2.549, 7.075], [5.072, 7.636, 7.186], [5.073, 5.135, 7.185], [0.007, 2.547, 7.193], [2.614, 0.442, 7.867], [2.618, 4.658, 7.868], [0.105, 1.229, 8.863], [0.114, 3.876, 8.861], [4.518, 6.383, 8.948], [2.334, 2.547, 9.319], [1.757, 6.386, 9.538], [2.929, 0.605, 10.63], [2.92, 4.498, 10.617], [5.14, 4.518, 11.352], [5.158, 0.576, 11.365], [1.37, 6.366, 12.019], [1.302, 2.56, 11.824], [3.913, 6.362, 12.682], [3.863, 2.569, 12.546], [2.626, 0.643, 13.322], [2.674, 4.445, 13.485], [0.287, 0.72, 13.906], [0.324, 4.397, 13.917], [2.11, 6.423, 14.95], [2.286, 2.48, 14.896], [4.779, 6.424, 15.159], [4.928, 2.548, 15.428], [3.696, 0.632, 16.327], [3.726, 4.525, 16.231], [1.105, 0.72, 16.863], [1.208, 4.287, 16.707]]}}], "notes_on_the_results": {"notes": ["the search could add or remove atoms at the chemical potentials given, as if from a reservoir, and the interface energy includes what that gained; had the two crystals been their only source, with pure elements left over, the same cells would give 4.45 J/m², or less if those elements reacted in turn"]}, "run_times": ["structure search with the learned potential PET-MAD, 2 runs (144 to 146 atoms): 668 to 770 s each on 16 vCPUs (Intel Xeon).", "r²SCAN relaxation in our DFT code, 2 runs (144 to 146 atoms): 180 to 219 s each on 16 vCPUs (Intel Xeon).", "r²SCAN single point in our DFT code (144 atoms): 595 s on 16 vCPUs (Intel Xeon).", "r²SCAN single point in our DFT code (146 atoms): 216 s on 16 vCPUs (Intel Xeon)."]}